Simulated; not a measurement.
{"subject": "A step of wet etching: the Si–O bond of SiH₂(OH)–OSiH₃, attacked in water by HF with H₃O⁺, with 3 further water molecules", "context": "The cluster is a free molecule that stands for one site of hydrogen silsesquioxane, with no lattice to hold it. The etchant is met in acidified HF. Clusters and etchants are crossed systematically, so this needn't be a workable etch, and one step's rate isn't a film's etch rate.", "cluster_smiles": "O[SiH2:1][O:2][SiH3]", "etchant_smiles": "[FH:3].[OH3+]", "numbered_atoms": "1 is the centre, 2 leaves it, and 3 or an atom like it attacks. Protons on N, O, S and halogens are free to move, so the names are of the starting forms.", "total_charge": 1, "method": {"search": "A learned potential (OrbMol-v2), with a correction for the solvent that we fitted to DFT, searched at random for the complexes, intermediates and saddles, with protons passing directly or by way of the other molecules. It kept only paths on which the named etchant breaks the named bond, though a water may bind the centre too, and which leave the cluster's other bonds whole. So an attack by another of the molecules, on another bond or on a capping group may be faster. Most of that search ran on a quicker network that we taught to copy the potential, which then refined the lowest. All structures are closed shells, so no path by way of radicals, or of the solid's own electrons and holes, was searched.", "structures_and_vibrations": "B3LYP-D4 in PySCF, in a C-PCM continuum of water with SMD's radii (but at least 2 Å for metals), then converged the lowest candidates, followed each saddle downhill to both its ends by relaxations in short steps, and gave the vibrations, by differences of its forces. Its basis is def2-SVP on H to F, and def2-TZVP on heavier atoms without the main groups' f functions, with diffuse functions on N, chalcogens and halogens. Every structure, vibration and energy here is from DFT or beyond. ", "energies": "Final energies are single points by PySCF, in the def2-TZVPD basis with density fitting, in SMD's continuum of water at 25 °C, with SMD18's radii for Br and I and at least 2 Å for each metal. Elements past Kr have def2's scalar-relativistic core potentials, and there is no other relativity, no spin–orbit coupling and no counterpoise correction. The second continuum is C-PCM, with 1.2 times the van der Waals radii (1.32 Å for H, and at least 2.4 Å for metals) and no surface tensions. The values in a vacuum are on the same structures. There most ions with two or more negative charges don't bind their last electrons, which only the basis holds in. CCSD(T) is a composite estimate of its basis limit in a vacuum, with ωB97M-V's solvation energy added: Hartree–Fock in quadruple zeta, MP2's correlation extrapolated from triple and quadruple zeta (both by PySCF), and Psi4's DLPNO-CCSD(T) less its local MP2 in triple zeta, with its normal cut-offs, but for a tight one on pairs and looser ones on triples. The bases are jun-cc-pV(n+d)Z for H, B to F and Al to Cl, cc-pwCVnZ for the d block, and aug-cc-pwCVnZ less its highest diffuse shell for the heavier p block, with core potentials from Cu on. The d block's outer cores and the heavier p block's d shells are correlated, and other cores are frozen. On 14 small reactions of ours, the local approximation was 0.014 eV (0.6% of their mean size) from canonical CCSD(T) on average, and at most 0.04 eV (3%), and bound every complex a little too weakly.", "charges_and_bond_orders": "Charges, Wiberg's bond orders (both in intrinsic atomic orbitals) and frontier levels are ωB97M-V's in SMD. Atoms are numbered by their lines in that point's own structure, and angles are in degrees.", "free_energies": "A free energy adds to each method's energy the zero-point and thermal terms of a rigid rotor and harmonic oscillator, with Grimme's free-rotor entropy for soft modes, at 1 mol/L. Each state is the lowest arrangement that was found for it, with no symmetry number or entropy of conformers, so values are for one bond. Changes of conformer and of hydrogen bonds, the moves of protons away from an intermediate's centre or within the reactants' and products' complexes, and a metal's uptake of water are all taken to be fast.", "barriers_and_rates": "The barrier is the largest rise in free energy along the path, from the separate reactants, their complex, or any intermediate that is reached before that rise's top. B3LYP-D4, with estimated thermal terms, judges which minima off the path are so reached. But where such a minimum seemed deep enough to raise the barrier, and its way in lay within about 30 kJ/mol of that top, ωB97M-V at 25 °C settles it for all methods. Every method's barrier is along the path that is lowest by ωB97M-V, which needn't be its own lowest. Rates are Eyring's, with no tunnelling or recrossing. The continuum is that of pure water at 25 °C at every temperature, which is a rough stand-in for a hot or concentrated bath, and its own entropy is counted in the energy. Bringing molecules together costs a gas's entropy here, so a barrier from the separate reactants probably grows too fast with temperature, by roughly 15 kJ/mol in 100 K, and these rates give no reliable activation energy."}, "known_errors": "These calculations missed their check against measurements, in every method. On 31 measured rates of molecules in water, ωB97M-V's barriers are 13 kJ/mol (17%) off on average, which is over a hundredfold in rate. It orders 49 of 53 clearly different pairs of molecules' rates rightly, but its differences are about as far off as the measured ones are large. Against 19 etch rates of Si, Ge and their compounds, each taken as one site's barrier, it's 27 kJ/mol (30%) off, and orders only 16 of 21 clear pairs rightly, so it doesn't predict selectivities. Its 22 activation energies are 30 kJ/mol (51%) too low on average. No molecule tested an oxidation, fluoride's attack on Si, or any bond of Si or Ge but Si–O, and nothing tested HfO₂, ZrO₂, a low-k film or any III–V compound but AlN. For Si–O bonds, ωB97M-V's barriers are 13 kJ/mol (19%) too high on average for four methylsiloxanes with H₃O⁺ and OH⁻, but 30 (30%) too low against six etch rates of silica. In our own tests, three new searches in place of the one, with an earlier and less thorough way of following them up, moved 102 barriers by 4 kJ/mol (6%) on average, 13 of them by over 10, and by at most 26. Converging and vibrating the structures again in a triple-zeta basis on every atom moved 21 smaller cases' barriers by 1.2 kJ/mol (1.4%) on average, and by at most 4. The forces leave out the grid's response. Adding it, on a finer grid, moved 34 structures' free energies by 0.3 kJ/mol on average (0.4% of a typical barrier), and by at most 3.", "separate_reactants": {"about": "The zero of every level is the cluster alone at 1 mol/L, and the etchant together with its waters at 1 mol/L, each in the continuum. That leaves out the coming together of HF and H₃O⁺ from a dilute bath, whose free energy is +21 kJ/mol by ωB97M-V at 1 mol/L, from three waters round each.", "cluster": {"centre": "Si2", "centre's_charge": 1.41, "centre's_neighbours": [{"atoms": "Si2–O3", "group": "O(Si), which leaves", "length_ang": 1.636, "bond_order": 0.73, "charge": -1.02, "hydrogen_bonds_accepted": 0}, {"atoms": "Si2–O1", "group": "OH", "length_ang": 1.65, "bond_order": 0.77, "charge": -0.91, "hydrogen_bonds_accepted": 0, "angle_from_the_leaving_atom": 112}, {"atoms": "Si2–H6", "group": "H", "length_ang": 1.478, "bond_order": 0.87, "charge": -0.2, "angle_from_the_leaving_atom": 107}, {"atoms": "Si2–H7", "group": "H", "length_ang": 1.476, "bond_order": 0.88, "charge": -0.2, "angle_from_the_leaving_atom": 110}], "highest_filled_eV": -10.91, "lowest_empty_eV": 0.917, "imaginary_modes_counted_as_real_per_cm": ["26i"]}, "etchant_with_its_waters": {"molecules": "HF + H₃O⁺ + 3 H₂O", "highest_filled_eV": -12.274, "imaginary_modes_counted_as_real_per_cm": ["30i"]}}, "mechanism": "associative: the centre takes a new group, and the bond breaks afterwards", "lowest_path_found": [{"point": "the reactants' complex", "molecules": "Si₂H₆O₂ + HF + H₃O⁺ + 3 H₂O", "free_energy_at_25_C_kJ_per_mol": {"ωB97M-V": 32.5, "PBE0-D3(BJ)": 27.4, "r²SCAN-D4": 29.8, "LC-ωPBE-D3(BJ)": 32.2, "CCSD(T)": 32.3, "ωB97M-V in C-PCM": 30.7}, "energy_without_thermal_terms_by_ωB97M-V_kJ_per_mol": -29.8, "centre": "Si2", "centre's_charge": 1.39, "centre's_neighbours": [{"atoms": "Si2–O3", "group": "O(Si), which leaves", "length_ang": 1.664, "bond_order": 0.69, "charge": -1.0, "hydrogen_bonds_accepted": 1}, {"atoms": "Si2–O1", "group": "OH", "length_ang": 1.642, "bond_order": 0.78, "charge": -0.88, "hydrogen_bonds_accepted": 1, "angle_from_the_leaving_atom": 109}, {"atoms": "Si2–H11", "group": "H", "length_ang": 1.478, "bond_order": 0.88, "charge": -0.19, "angle_from_the_leaving_atom": 107}, {"atoms": "Si2–H12", "group": "H", "length_ang": 1.473, "bond_order": 0.89, "charge": -0.18, "angle_from_the_leaving_atom": 109}]}, {"point": "saddle 1", "what": "Between the two ends of its descents, Si2–F5 forms, H16 moves from F5 to O7, H17 moves from O7 to O6 and H22 moves from O8 to O1.", "unstable_mode_per_cm": "210i", "that_mode_mostly_changes": ["F5–H16", "Si2–F5", "O7–H16"], "free_energy_at_25_C_kJ_per_mol": {"ωB97M-V": 58.4, "PBE0-D3(BJ)": 60.2, "r²SCAN-D4": 56.8, "LC-ωPBE-D3(BJ)": 60.7, "CCSD(T)": 66.8, "ωB97M-V in C-PCM": 64.8}, "energy_without_thermal_terms_by_ωB97M-V_kJ_per_mol": -9.8, "centre": "Si2", "centre's_charge": 1.35, "centre's_neighbours": [{"atoms": "Si2–O3", "group": "O(Si), which leaves", "length_ang": 1.665, "bond_order": 0.69, "charge": -1.01, "hydrogen_bonds_accepted": 1}, {"atoms": "Si2–O1", "group": "OH", "length_ang": 1.726, "bond_order": 0.62, "charge": -0.84, "hydrogen_bonds_accepted": 1, "angle_from_the_leaving_atom": 101}, {"atoms": "Si2–F5", "group": "F", "length_ang": 2.217, "bond_order": 0.2, "charge": -0.59, "hydrogen_bonds_accepted": 1, "angle_from_the_leaving_atom": 84}, {"atoms": "Si2–H11", "group": "H", "length_ang": 1.466, "bond_order": 0.88, "charge": -0.19, "angle_from_the_leaving_atom": 115}, {"atoms": "Si2–H12", "group": "H", "length_ang": 1.469, "bond_order": 0.89, "charge": -0.18, "angle_from_the_leaving_atom": 114}], "other_changing_bonds": [{"atoms": "O1–H22", "length_ang": 1.447, "bond_order": 0.23}, {"atoms": "F5–H16", "length_ang": 1.201, "bond_order": 0.35}, {"atoms": "O6–H17", "length_ang": 1.562, "bond_order": 0.17}, {"atoms": "O7–H16", "length_ang": 1.153, "bond_order": 0.47}, {"atoms": "O7–H17", "length_ang": 1.023, "bond_order": 0.66}, {"atoms": "O8–H22", "length_ang": 1.06, "bond_order": 0.59}]}, {"point": "intermediate 1", "what": "an adduct", "molecules": "Si₂H₇O₂F + H₃O⁺ + 3 H₂O", "free_energy_at_25_C_kJ_per_mol": {"ωB97M-V": 16.9, "PBE0-D3(BJ)": 23.0, "r²SCAN-D4": 22.9, "LC-ωPBE-D3(BJ)": 22.7, "CCSD(T)": 18.0, "ωB97M-V in C-PCM": 20.1}, "energy_without_thermal_terms_by_ωB97M-V_kJ_per_mol": -57.2, "centre": "Si2", "centre's_charge": 1.4, "centre's_neighbours": [{"atoms": "Si2–O3", "group": "O(Si), which leaves", "length_ang": 1.69, "bond_order": 0.65, "charge": -0.99, "hydrogen_bonds_accepted": 1}, {"atoms": "Si2–O1", "group": "OH₂", "length_ang": 1.998, "bond_order": 0.36, "charge": -0.71, "hydrogen_bonds_accepted": 0, "angle_from_the_leaving_atom": 89}, {"atoms": "Si2–F5", "group": "F", "length_ang": 1.7, "bond_order": 0.5, "charge": -0.64, "hydrogen_bonds_accepted": 0, "angle_from_the_leaving_atom": 95}, {"atoms": "Si2–H11", "group": "H", "length_ang": 1.473, "bond_order": 0.87, "charge": -0.21, "angle_from_the_leaving_atom": 116}, {"atoms": "Si2–H12", "group": "H", "length_ang": 1.472, "bond_order": 0.87, "charge": -0.2, "angle_from_the_leaving_atom": 116}]}, {"point": "saddle 2", "what": "Between the two ends of its descents, H19 moves from O1 to O6.", "unstable_mode_per_cm": "393i", "that_mode_mostly_changes": ["O1–H19", "O6–H19"], "free_energy_at_25_C_kJ_per_mol": {"ωB97M-V": 39.8, "PBE0-D3(BJ)": 39.3, "r²SCAN-D4": 37.4, "LC-ωPBE-D3(BJ)": 38.6, "CCSD(T)": 44.9, "ωB97M-V in C-PCM": 46.2}, "energy_without_thermal_terms_by_ωB97M-V_kJ_per_mol": -22.8, "note": "By ωB97M-V, with the thermal terms, it lies under a neighbouring minimum, and so is no barrier from that side.", "centre": "Si2", "centre's_charge": 1.41, "centre's_neighbours": [{"atoms": "Si2–O3", "group": "O(Si), which leaves", "length_ang": 1.809, "bond_order": 0.49, "charge": -0.99, "hydrogen_bonds_accepted": 1}, {"atoms": "Si2–O1", "group": "OH", "length_ang": 1.742, "bond_order": 0.58, "charge": -0.76, "hydrogen_bonds_accepted": 1, "angle_from_the_leaving_atom": 87}, {"atoms": "Si2–F5", "group": "F", "length_ang": 1.73, "bond_order": 0.47, "charge": -0.67, "hydrogen_bonds_accepted": 0, "angle_from_the_leaving_atom": 175}, {"atoms": "Si2–H11", "group": "H", "length_ang": 1.484, "bond_order": 0.85, "charge": -0.23, "angle_from_the_leaving_atom": 91}, {"atoms": "Si2–H12", "group": "H", "length_ang": 1.478, "bond_order": 0.86, "charge": -0.23, "angle_from_the_leaving_atom": 91}], "other_changing_bonds": [{"atoms": "O1–H19", "length_ang": 1.207, "bond_order": 0.41}, {"atoms": "O6–H19", "length_ang": 1.202, "bond_order": 0.42}], "other_imaginary_modes_counted_as_real_per_cm": ["48i"]}, {"point": "intermediate 2", "what": "an adduct", "molecules": "Si₂H₆O₂F⁻ + 2 H₃O⁺ + 2 H₂O", "free_energy_at_25_C_kJ_per_mol": {"ωB97M-V": 46.8, "PBE0-D3(BJ)": 47.6, "r²SCAN-D4": 45.4, "LC-ωPBE-D3(BJ)": 49.2, "CCSD(T)": 52.3, "ωB97M-V in C-PCM": 63.5}, "energy_without_thermal_terms_by_ωB97M-V_kJ_per_mol": -30.0, "centre": "Si2", "centre's_charge": 1.41, "centre's_neighbours": [{"atoms": "Si2–O3", "group": "O(Si), which leaves", "length_ang": 1.844, "bond_order": 0.46, "charge": -0.97, "hydrogen_bonds_accepted": 1}, {"atoms": "Si2–O1", "group": "OH", "length_ang": 1.714, "bond_order": 0.63, "charge": -0.84, "hydrogen_bonds_accepted": 1, "angle_from_the_leaving_atom": 89}, {"atoms": "Si2–F5", "group": "F", "length_ang": 1.734, "bond_order": 0.47, "charge": -0.67, "hydrogen_bonds_accepted": 0, "angle_from_the_leaving_atom": 179}, {"atoms": "Si2–H11", "group": "H", "length_ang": 1.485, "bond_order": 0.84, "charge": -0.23, "angle_from_the_leaving_atom": 90}, {"atoms": "Si2–H12", "group": "H", "length_ang": 1.48, "bond_order": 0.85, "charge": -0.23, "angle_from_the_leaving_atom": 89}]}, {"point": "saddle 3", "what": "Between the two ends of its descents, H16 moves from O8 to O3.", "unstable_mode_per_cm": "293i", "that_mode_mostly_changes": ["O3–H16", "O8–H16"], "free_energy_at_25_C_kJ_per_mol": {"ωB97M-V": 42.7, "PBE0-D3(BJ)": 43.1, "r²SCAN-D4": 40.7, "LC-ωPBE-D3(BJ)": 44.6, "CCSD(T)": 48.4, "ωB97M-V in C-PCM": 56.7}, "energy_without_thermal_terms_by_ωB97M-V_kJ_per_mol": -30.3, "note": "By ωB97M-V, with the thermal terms, it lies under a neighbouring minimum, and so is no barrier from that side.", "centre": "Si2", "centre's_charge": 1.41, "centre's_neighbours": [{"atoms": "Si2–O3", "group": "O(Si), which leaves", "length_ang": 1.869, "bond_order": 0.44, "charge": -0.95, "hydrogen_bonds_accepted": 1}, {"atoms": "Si2–O1", "group": "OH", "length_ang": 1.71, "bond_order": 0.64, "charge": -0.84, "hydrogen_bonds_accepted": 1, "angle_from_the_leaving_atom": 88}, {"atoms": "Si2–F5", "group": "F", "length_ang": 1.726, "bond_order": 0.48, "charge": -0.67, "hydrogen_bonds_accepted": 0, "angle_from_the_leaving_atom": 179}, {"atoms": "Si2–H11", "group": "H", "length_ang": 1.483, "bond_order": 0.84, "charge": -0.23, "angle_from_the_leaving_atom": 89}, {"atoms": "Si2–H12", "group": "H", "length_ang": 1.479, "bond_order": 0.85, "charge": -0.23, "angle_from_the_leaving_atom": 88}], "other_changing_bonds": [{"atoms": "O3–H16", "length_ang": 1.282, "bond_order": 0.35}, {"atoms": "O8–H16", "length_ang": 1.146, "bond_order": 0.48}]}, {"point": "intermediate 3", "what": "an adduct", "molecules": "Si₂H₇O₂F + H₃O⁺ + 3 H₂O", "free_energy_at_25_C_kJ_per_mol": {"ωB97M-V": 25.6, "PBE0-D3(BJ)": 30.5, "r²SCAN-D4": 33.0, "LC-ωPBE-D3(BJ)": 29.1, "CCSD(T)": 26.5, "ωB97M-V in C-PCM": 26.4}, "energy_without_thermal_terms_by_ωB97M-V_kJ_per_mol": -42.1, "centre": "Si2", "centre's_charge": 1.43, "centre's_neighbours": [{"atoms": "Si2–O3", "group": "OH(Si), which leaves", "length_ang": 2.084, "bond_order": 0.29, "charge": -0.85, "hydrogen_bonds_accepted": 0}, {"atoms": "Si2–O1", "group": "OH", "length_ang": 1.682, "bond_order": 0.68, "charge": -0.86, "hydrogen_bonds_accepted": 1, "angle_from_the_leaving_atom": 84}, {"atoms": "Si2–F5", "group": "F", "length_ang": 1.68, "bond_order": 0.53, "charge": -0.64, "hydrogen_bonds_accepted": 0, "angle_from_the_leaving_atom": 179}, {"atoms": "Si2–H11", "group": "H", "length_ang": 1.47, "bond_order": 0.86, "charge": -0.21, "angle_from_the_leaving_atom": 83}, {"atoms": "Si2–H12", "group": "H", "length_ang": 1.473, "bond_order": 0.85, "charge": -0.22, "angle_from_the_leaving_atom": 83}]}, {"point": "saddle 4", "what": "Between the two ends of its descents, Si2–O3 breaks.", "unstable_mode_per_cm": "71i", "that_mode_mostly_changes": ["Si2–O3"], "free_energy_at_25_C_kJ_per_mol": {"ωB97M-V": 23.4, "PBE0-D3(BJ)": 29.5, "r²SCAN-D4": 32.0, "LC-ωPBE-D3(BJ)": 29.8, "CCSD(T)": 23.5, "ωB97M-V in C-PCM": 25.0}, "energy_without_thermal_terms_by_ωB97M-V_kJ_per_mol": -34.8, "note": "By ωB97M-V, with the thermal terms, it lies under a neighbouring minimum, and so is no barrier from that side.", "centre": "Si2", "centre's_charge": 1.44, "centre's_neighbours": [{"atoms": "Si2–O3", "group": "OH(Si), which leaves", "length_ang": 2.572, "bond_order": 0.12, "charge": -0.9, "hydrogen_bonds_accepted": 0}, {"atoms": "Si2–O1", "group": "OH", "length_ang": 1.663, "bond_order": 0.71, "charge": -0.86, "hydrogen_bonds_accepted": 1, "angle_from_the_leaving_atom": 81}, {"atoms": "Si2–F5", "group": "F", "length_ang": 1.641, "bond_order": 0.59, "charge": -0.61, "hydrogen_bonds_accepted": 0, "angle_from_the_leaving_atom": 175}, {"atoms": "Si2–H11", "group": "H", "length_ang": 1.467, "bond_order": 0.88, "charge": -0.19, "angle_from_the_leaving_atom": 75}, {"atoms": "Si2–H12", "group": "H", "length_ang": 1.465, "bond_order": 0.89, "charge": -0.19, "angle_from_the_leaving_atom": 74}], "other_imaginary_modes_counted_as_real_per_cm": ["14i"]}, {"point": "the products' complex", "molecules": "SiH₃OF + SiH₄O + H₃O⁺ + 3 H₂O", "free_energy_at_25_C_kJ_per_mol": {"ωB97M-V": 15.2, "PBE0-D3(BJ)": 16.2, "r²SCAN-D4": 17.9, "LC-ωPBE-D3(BJ)": 20.6, "CCSD(T)": 12.3, "ωB97M-V in C-PCM": 14.3}, "energy_without_thermal_terms_by_ωB97M-V_kJ_per_mol": -48.6, "centre": "Si2", "centre's_charge": 1.44, "centre's_neighbours": [{"atoms": "Si2–O3", "group": "OH(Si), which leaves", "length_ang": 3.683, "bond_order": 0, "charge": -0.89, "hydrogen_bonds_accepted": 1}, {"atoms": "Si2–O1", "group": "OH", "length_ang": 1.63, "bond_order": 0.81, "charge": -0.89, "hydrogen_bonds_accepted": 1}, {"atoms": "Si2–F5", "group": "F", "length_ang": 1.636, "bond_order": 0.59, "charge": -0.58, "hydrogen_bonds_accepted": 1}, {"atoms": "Si2–H11", "group": "H", "length_ang": 1.47, "bond_order": 0.9, "charge": -0.17}, {"atoms": "Si2–H12", "group": "H", "length_ang": 1.473, "bond_order": 0.88, "charge": -0.19}]}], "barrier": {"at_25_C_kJ_per_mol": {"ωB97M-V": 58.4, "PBE0-D3(BJ)": 60.2, "r²SCAN-D4": 56.8, "LC-ωPBE-D3(BJ)": 60.7, "CCSD(T)": 66.8, "ωB97M-V in C-PCM": 64.8}, "range_over_the_methods_kJ_per_mol": 10.0, "that_range_as_percent_of_ωB97M-V's_barrier": 17, "by_ωB97M-V_it_runs": "from the separate reactants to saddle 1", "its_parts_by_ωB97M-V_kJ_per_mol": {"energy_in_a_vacuum": -29.1, "the_continuum": 19.3, "zero_point_energy": 12.1, "thermal_enthalpy": -2.5, "minus_T_times_entropy": 58.5}, "the_same_rise_by_the_structures'_B3LYP-D4_kJ_per_mol": 60.8}, "rates": [{"celsius": 25, "barrier_by_ωB97M-V_kJ_per_mol": 58.4, "log10_of_the_rate_per_second_with_1_mol_per_L_of_etchant_with_its_parts_together": {"ωB97M-V": 2.6, "PBE0-D3(BJ)": 2.2, "r²SCAN-D4": 2.8, "LC-ωPBE-D3(BJ)": 2.2, "CCSD(T)": 1.1, "ωB97M-V in C-PCM": 1.4}}, {"celsius": 80, "barrier_by_ωB97M-V_kJ_per_mol": 69.1, "log10_of_the_rate_per_second_with_1_mol_per_L_of_etchant_with_its_parts_together": {"ωB97M-V": 2.7, "PBE0-D3(BJ)": 2.4, "r²SCAN-D4": 2.9, "LC-ωPBE-D3(BJ)": 2.3, "CCSD(T)": 1.4, "ωB97M-V in C-PCM": 1.7}}], "net_reaction": {"about": "That bond's reaction with the neutral reagent, between separate molecules in the continuum with no explicit water, each at 1 mol/L but for water, which is pure. Against eight measured equilibria, ωB97M-V's net reactions are 28 kJ/mol (109%) too favourable for the four in which HF replaces a borate's OH, and 6 (47%) off on average for the rest. Against the NBS tables (Wagman et al., J. Phys. Chem. Ref. Data 11, Suppl. 2, 1982), ωB97M-V in SMD hydrates a lone HF 14 kJ/mol (43%) too weakly, and a water 4 kJ/mol (16%) too strongly, which by itself makes the side with HF too high.", "smiles": "F + O[SiH2]O[SiH3] >> O[SiH2]F + O[SiH3]", "free_energy_at_25_C_kJ_per_mol": {"ωB97M-V": -28.9, "PBE0-D3(BJ)": -26.6, "r²SCAN-D4": -30.8, "LC-ωPBE-D3(BJ)": -26.2, "CCSD(T)": -26.7, "ωB97M-V in C-PCM": -25.6}, "energy_without_thermal_terms_by_ωB97M-V_kJ_per_mol": -25.7}, "other_saddles_or_held_points": {"about": "These are the structures' own B3LYP-D4 energies, with no thermal terms, above the reactants' complex. None is on the paths above.", "list": [{"between": ["intermediate 3", "an adduct"], "is_a_saddle": true, "energy_kJ_per_mol": 20.9, "changing_bonds_ang": ["O–H 1.21", "O–H 1.20"]}, {"between": ["intermediate 1", "an adduct"], "is_a_saddle": true, "energy_kJ_per_mol": 27.2, "changing_bonds_ang": ["O–H 1.18", "O–H 1.24"]}, {"between": ["the products' complex", "intermediate 2"], "is_a_saddle": true, "energy_kJ_per_mol": 34.9, "changing_bonds_ang": ["Si–O 1.93", "O–H 1.21", "O–H 1.21"]}, {"between": ["the reactants' complex", "intermediate 2"], "is_a_saddle": true, "energy_kJ_per_mol": 37.2, "changing_bonds_ang": ["Si–F 2.11", "F–H 1.26", "O–H 1.37", "O–H 1.12", "O–H 1.09"]}, {"between": ["the reactants' complex", "intermediate 3"], "is_a_saddle": true, "energy_kJ_per_mol": 44.0, "changing_bonds_ang": ["Si–F 2.21", "O–H 1.53", "F–H 1.21", "O–H 1.03", "O–H 1.57", "O–H 1.15", "O–H 1.02"]}]}, "starts_in_the_search": 9933, "series": ["Si–OSiH₃, with OH or H on the centre, in which what changes is the number of H groups on the centre", "SiH₂(OH)–OSiH₃ with each etchant"], "structures_ang": {"the separate cluster": ["O -1.043 -1.173 1.556", "Si -1.150 -0.812 -0.051", "O 0.194 -0.055 -0.597", "Si 1.267 1.188 -0.461", "H -0.417 -1.856 1.844", "H -1.301 -2.042 -0.856", "H -2.314 0.089 -0.155", "H 2.068 1.238 -1.705", "H 2.157 0.955 0.702", "H 0.539 2.468 -0.278"], "the reactants' complex": ["O -0.068 1.234 -1.135", "Si 1.039 0.197 -1.762", "O 1.330 -1.017 -0.662", "Si 2.677 -1.815 -0.068", "F -2.980 -1.316 -0.555", "O -0.868 -1.586 0.865", "O 0.362 2.344 1.262", "O -2.704 0.882 -1.390", "O -0.922 0.277 2.511", "H 0.116 1.700 -0.272", "H 2.330 0.865 -2.030", "H 0.422 -0.375 -2.971", "H 3.785 -0.844 0.075", "H 3.058 -2.895 -1.005", "H 2.288 -2.375 1.243", "H -2.882 -0.326 -0.962", "H -0.883 -0.796 1.583", "H -0.091 -1.424 0.268", "H -1.704 -1.521 0.305", "H 1.301 2.447 1.489", "H -0.031 3.222 1.397", "H -2.948 0.953 -2.328", "H -1.725 1.070 -1.338", "H -0.430 1.051 2.137", "H -0.474 0.048 3.341"], "saddle 1": ["O 2.506 -0.390 0.688", "Si 1.046 0.246 1.352", "O -0.039 -0.934 0.900", "Si -1.404 -1.584 1.592", "F -0.760 1.259 2.146", "O -1.230 1.520 -1.908", "O -2.105 2.159 0.438", "O 2.639 -0.683 -1.793", "O 0.097 -0.946 -1.924", "H 2.905 -1.158 1.129", "H 1.019 1.456 0.525", "H 1.359 0.265 2.787", "H -1.500 -2.975 1.091", "H -2.611 -0.836 1.175", "H -1.282 -1.589 3.067", "H -1.455 1.715 1.279", "H -1.746 1.882 -0.479", "H 1.641 -0.803 -2.011", "H -0.759 0.657 -1.966", "H -3.004 1.796 0.511", "H -0.594 2.181 -2.225", "H 2.663 -0.537 -0.744", "H 2.951 0.132 -2.228", "H -0.048 -1.153 -0.973", "H -0.290 -1.680 -2.428"], "intermediate 1": ["O 0.521 0.536 1.509", "Si 1.631 -1.079 1.118", "O 0.811 -1.267 -0.348", "Si 1.296 -2.090 -1.722", "F 2.636 -2.429 0.885", "O -1.719 -0.508 -0.571", "O 0.714 2.479 -0.361", "O -1.494 1.685 -1.769", "O -2.163 0.063 1.943", "H -0.431 0.408 1.744", "H 2.740 -0.110 1.114", "H 0.964 -1.624 2.312", "H 0.342 -1.688 -2.780", "H 2.671 -1.688 -2.096", "H 1.225 -3.554 -1.516", "H 0.571 1.279 0.848", "H -0.761 -0.806 -0.474", "H -2.031 -0.317 0.368", "H -1.683 0.414 -1.081", "H 0.749 3.385 -0.013", "H 1.530 2.375 -0.879", "H -0.720 2.095 -1.308", "H -2.239 2.292 -1.631", "H -2.417 -0.660 2.540", "H -2.743 0.809 2.168"], "saddle 2": ["O 0.640 0.635 -1.599", "Si -0.902 1.443 -1.519", "O -1.391 0.204 -0.296", "Si -2.460 -1.044 -0.468", "F -0.302 2.560 -2.698", "O 1.349 -1.569 -0.941", "O 1.271 -1.872 1.721", "O -0.105 0.367 1.870", "O 1.493 2.355 1.526", "H 1.285 1.009 -2.221", "H -1.980 1.009 -2.442", "H -1.044 2.521 -0.518", "H -2.105 -1.885 -1.639", "H -3.845 -0.540 -0.648", "H -2.390 -1.861 0.767", "H -0.663 0.309 0.990", "H 1.308 -1.722 0.045", "H 0.794 -2.250 -1.359", "H 0.956 -0.473 -1.242", "H 2.149 -1.889 2.139", "H 0.808 -2.661 2.050", "H 0.551 1.147 1.763", "H 0.439 -0.479 1.906", "H 1.917 2.286 0.654", "H 2.227 2.402 2.160"], "intermediate 2": ["O -0.308 -0.350 -1.994", "Si -1.290 1.002 -1.607", "O -1.440 0.345 0.110", "Si -2.657 -0.637 0.656", "F -1.141 1.601 -3.228", "O 2.419 1.464 0.062", "O 1.746 -0.985 -0.684", "O 0.407 0.791 1.677", "O 1.101 -1.790 1.749", "H -0.051 -0.372 -2.930", "H -2.758 0.856 -1.778", "H -0.620 2.203 -1.061", "H -2.865 -1.779 -0.269", "H -3.930 0.114 0.780", "H -2.252 -1.144 1.990", "H -0.418 0.635 0.981", "H 3.295 1.674 0.427", "H 2.236 2.147 -0.604", "H 0.864 -0.772 -1.205", "H 1.500 -1.402 0.199", "H 2.138 -0.086 -0.459", "H 1.162 1.177 1.144", "H 0.702 -0.136 1.905", "H 1.813 -2.165 2.293", "H 0.346 -2.395 1.847"], "saddle 3": ["O -0.305 -0.344 -1.991", "Si -1.285 1.007 -1.617", "O -1.428 0.343 0.124", "Si -2.652 -0.643 0.666", "F -1.152 1.605 -3.230", "O 2.436 1.465 0.051", "O 1.752 -0.976 -0.667", "O 0.383 0.806 1.673", "O 1.095 -1.800 1.746", "H -0.050 -0.378 -2.928", "H -2.753 0.849 -1.759", "H -0.620 2.204 -1.058", "H -2.860 -1.768 -0.278", "H -3.918 0.118 0.800", "H -2.241 -1.163 1.991", "H -0.475 0.620 0.936", "H 3.314 1.664 0.417", "H 2.272 2.139 -0.630", "H 0.876 -0.769 -1.192", "H 1.501 -1.392 0.217", "H 2.142 -0.074 -0.445", "H 1.136 1.193 1.149", "H 0.687 -0.109 1.914", "H 1.805 -2.189 2.283", "H 0.340 -2.407 1.826"], "intermediate 3": ["O -0.776 -1.227 -1.453", "Si -1.776 0.073 -1.823", "O -0.863 0.978 -0.182", "Si 0.338 2.154 -0.204", "F -2.506 -0.637 -3.159", "O 1.231 -1.629 0.117", "O 3.337 -0.380 -0.706", "O -1.802 0.207 2.149", "O 0.699 -0.898 2.495", "H -0.878 -1.998 -2.034", "H -2.991 0.223 -1.009", "H -1.165 1.203 -2.545", "H -0.260 3.474 -0.507", "H 0.974 2.164 1.131", "H 1.300 1.777 -1.260", "H -1.247 0.703 0.706", "H 1.016 -1.332 1.085", "H 2.046 -1.120 -0.222", "H 0.436 -1.426 -0.483", "H 3.131 0.334 -1.331", "H 3.943 -0.968 -1.186", "H -2.106 0.921 2.732", "H -2.548 -0.412 2.084", "H 0.684 -1.650 3.108", "H -0.218 -0.533 2.496"], "saddle 4": ["O -0.437 -0.461 -1.978", "Si -1.091 1.065 -2.075", "O -1.654 0.562 0.383", "Si -2.548 -0.765 0.802", "F -0.792 1.513 -3.625", "O 2.484 1.406 0.149", "O 1.718 -0.961 -0.596", "O 0.354 1.293 1.956", "O 1.231 -2.247 1.555", "H -0.570 -1.078 -2.716", "H -2.556 1.100 -2.012", "H -0.298 2.004 -1.279", "H -3.482 -1.015 -0.318", "H -3.311 -0.520 2.052", "H -1.687 -1.959 1.007", "H -0.907 0.852 0.984", "H 3.402 1.482 0.459", "H 2.385 2.076 -0.547", "H 0.867 -0.816 -1.122", "H 1.500 -1.492 0.260", "H 2.061 -0.044 -0.323", "H 1.143 1.427 1.385", "H 0.200 2.149 2.385", "H 1.699 -3.097 1.586", "H 0.288 -2.474 1.628"], "the products' complex": ["O -0.221 -1.205 1.586", "Si -1.294 -0.526 2.609", "O -0.811 -1.155 -0.988", "Si -2.227 -0.504 -1.577", "F -1.354 1.080 2.300", "O 1.466 -0.726 -2.409", "O 1.996 1.073 -0.557", "O 2.422 -0.430 1.443", "O -0.229 2.268 -0.093", "H -0.428 -1.236 0.605", "H -0.782 -0.673 3.979", "H -2.669 -1.013 2.400", "H -3.008 -1.536 -2.301", "H -2.993 -0.039 -0.399", "H -1.929 0.623 -2.492", "H 1.346 -0.413 -3.321", "H 0.009 -1.074 -1.537", "H 1.835 0.426 -1.312", "H 2.107 -1.454 -2.463", "H 1.112 1.562 -0.372", "H 2.210 0.497 0.280", "H 2.686 0.043 2.248", "H 1.511 -0.767 1.619", "H -0.128 3.227 0.015", "H -0.626 1.954 0.740"]}, "run_times": ["search by a learned potential (OrbMol-v2) plus a model of solvation (25 atoms): 1,289 s on 32 vCPUs (Intel Xeon).", "convergence of saddles, with the descents to their ends, by B3LYP-D4 in C-PCM water, in PySCF, 10 runs (25 atoms): 314 to 1,622 s each on 8 vCPUs (AMD EPYC, Intel Xeon).", "relaxation of the lowest candidates by B3LYP-D4 in C-PCM water, in PySCF, 5 runs (25 atoms): 306 to 504 s each on 8 vCPUs (AMD EPYC, Intel Xeon).", "vibrations by B3LYP-D4 in C-PCM water, in PySCF, 9 runs (25 atoms): 450 to 746 s each on 16 vCPUs (AMD EPYC, Intel Xeon).", "def2-TZVPD single points in PySCF, in four functionals in SMD water, and in ωB97M-V also in C-PCM and a vacuum, 21 runs (2 to 25 atoms): 11 to 632 s each on 4 vCPUs (AMD EPYC, Intel Xeon).", "search by a learned potential (OrbMol-v2) plus a model of solvation, 4 runs (2 to 10 atoms): 11 to 256 s each on 4 vCPUs (AMD EPYC).", "relaxation of the lowest candidates by B3LYP-D4 in C-PCM water, in PySCF, 5 runs (2 to 15 atoms): 12 to 348 s each on 4 vCPUs (AMD EPYC, Intel Xeon).", "vibrations by B3LYP-D4 in C-PCM water, in PySCF, 5 runs (2 to 15 atoms): 7 to 311 s each on 4 vCPUs (AMD EPYC, Intel Xeon).", "search by a learned potential (OrbMol-v2) plus a model of solvation (15 atoms): 392 s on 16 vCPUs (AMD EPYC)."]}